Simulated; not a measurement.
{"formula": "MgWO4", "space_group": "P2/c", "property": "the elastic constants, and the bulk, shear and Young's moduli, in HSE06+D3", "method": {"name": "small strains in HSE06, starting from the crystal as relaxed in HSE06+D3", "program": "dft", "run_in": "HSE06+D3", "as_run": ["The DFT code strained the relaxed crystal in HSE06+D3. Its stresses are corrected for a coarse k-mesh by runs of r²SCAN+rVV10."], "in_general": "The crystal is relaxed in HSE06, with D3 dispersion if its ground state is in HSE06+D3 or has layers, chains or molecules, and strained slightly along each independent direction, in its magnetic order. Each cell's atoms are relaxed on a coarse k-mesh, and r²SCAN's change of stress on a fine one corrects for that, except in magnetic, correlated or nearly gapless insulators. The moduli are Hill's means at 0 K. The DFT code relaxes the crystal and each strained cell's atoms, and gives the stresses. Our own scripts combine them and fit the constants."}, "notes": ["The DFT code strained the relaxed crystal in HSE06+D3. Its stresses are corrected for a coarse k-mesh by runs of r²SCAN+rVV10."], "structure": {"cell": {"a": 4.649, "b": 5.632, "c": 4.887, "beta": 90.54}, "sites": [["Mg", "2e", 0, 0.1716, 0.25], ["W", "2f", 0.5, 0.6826, 0.25], ["O", "4g", 0.2431, 0.1221, 0.5994], ["O", "4g", 0.2833, 0.3933, 0.0635]], "relaxed_in": "HSE06+D3", "starting_structure": "a measured one from the Crystallography Open Database"}, "values": {"bulk_modulus_in_HSE06+D3_in_GPa": 158, "shear_modulus_in_HSE06+D3_in_GPa": 74, "Young's_modulus_in_HSE06+D3_in_GPa": 191}, "notes_on_the_results": {"notes": ["Elastic constants in GPa (atoms relaxed under strains of about 1%, x along a and y in the plane of a and b): C₁₁ = 245, C₁₂ = 108, C₁₃ = 109, C₂₂ = 243, C₂₃ = 97.6, C₃₃ = 312, C₄₄ = 83.6, C₅₅ = 97.1, C₆₆ = 50.5, C₁₅ = 11.8, C₂₅ = −5.2, C₃₅ = 27.0, C₄₆ = −23.0.", "A polycrystal, by Hill's mean: bulk modulus 158 GPa, shear modulus 73.5 GPa, Young's modulus 191 GPa, Poisson's ratio 0.30.", "Held at the hybrid's lattice and not its own, and with its atoms relaxed, r²SCAN+rVV10 gives a bulk modulus of 166 GPa and a shear modulus of 74.2 GPa."]}, "run_times": {"this_calculation": ["r²SCAN+rVV10 relaxation in a fixed cell for the elastic constants, 9 runs (12 atoms, 144 k-points): from 19 s (6 steps) to 67 s (7 steps) on 16 vCPUs, summing to 6.5 min.", "HSE06+D3 relaxation in a fixed cell for the elastic constants, 8 runs (12 atoms, 36 k-points): from 46 s (4 steps) to 2.9 min (6 steps) on 16 vCPUs, summing to 13 min.", "r²SCAN+rVV10 single point for the elastic constants, 12 runs (12 atoms): from 6 s (36 k-points) to 11 s (144 k-points) on 4 vCPUs (Intel Xeon), summing to 92 s.", "r²SCAN+rVV10 single point for the elastic constants, 4 runs (12 atoms, 144 k-points): 4 to 6 s each on 16 vCPUs, summing to 20 s.", "Together these used 5.4 vCPU-hours."]}}